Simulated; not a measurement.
{"material": "amorphous SiO₂/largely crystalline HfO₂ with an oxide layer of 75% La and 25% B", "family": "dipole layers between amorphous silica and largely crystalline hafnia", "design": {"dopant": "B", "codopant": "La", "share": 75}, "added_cations_1e14_per_cm2": {"B": 1.81, "La": 5.44}, "method": "Learned potentials made this structure. NEP89 quenched the two films, and PET-MAD relaxed them, and then, with every mass set to 25 u, melted the middle of the stack at 5000 K, held it at 3200 K for 4.5 ps, cooled it to 1400 K in 9 ps and then to 100 K, and relaxed it. r²SCAN at 500 eV (PAW, Γ point, dipole correction) then relaxed it for up to 12 steps, towards 0.12 eV/Å. Atoms tagged 0 stayed where the potentials put them, and those tagged 2 moved as one body. The undoped stacks' and crystalline oxides' values were calculated beforehand in the DFT code, with the same PAW files. A threshold shift is the vacuum step of a blank, which is the same stack with a layer of HfO₂, less this stack's.", "check_against_measurements": "This method missed its check: for six elements, differences between mean shifts were 0.32 V off, where 0.25 was allowed and predicting no change gives 0.44. That supports a large change's direction, and not its size. The other quantities are unchecked.", "limits": "There is no silicon channel, gate metal or fixed charge, and the layer was put at the interface by hand. The potentials have no explicit long-range electrostatics. PET-MAD's energies favour large dipoles more than r²SCAN's do, so it probably exaggerates differences between layers. The slab's free faces can set its gap. The melt's height is fixed by an assumed volume for each oxide, which the added thickness mostly repeats.", "note": "This is one small glass. Its step scatters from glass to glass by 0.6 to 1.2 V, depending on the layer, so only the mean of many is a prediction. A state's shares are as the DFT code divides it among the atoms, and another division would give other shares.", "zero_of_the_shifts": "The blank only adds HfO₂ to HfO₂, which should shift nothing, yet its vacuum step lies 0.26 ± 0.05 V from that of the stack with no layer, for an unknown cause. So the zero of these shifts is unsure by about that much, and those from the blank were mostly more negative than the measured ones.", "threshold_shift_of_all_cells_V": {"mean": -0.609, "standard_error": 0.068, "cells": 127, "mean_from_the_stack_with_no_layer": -0.345}, "r2SCAN": {"vacuum_step_hafnia_less_silica_eV": -1.457, "slab_gap_eV": 3.628, "highest_filled_state_shares": {"Si": 0.03, "O": 0.95, "Hf": 0.01, "B": 0.0, "La": 0.01}, "lowest_empty_state_shares": {"Si": 0.0, "O": 0.42, "Hf": 0.53, "B": 0.0, "La": 0.05}, "threshold_shift_V": -0.071, "largest_force_left_eV_per_angstrom": 0.097, "dopants": {"B": {"effective_coordination_number": 2.98, "oxygen_bond_angstrom": 1.375, "share_of_its_oxygens_on_Si": 0.0, "share_of_its_oxygens_on_Hf": 0.5}, "La": {"effective_coordination_number": 5.22, "oxygen_bond_angstrom": 2.428, "share_of_its_oxygens_on_Si": 0.35, "share_of_its_oxygens_on_Hf": 0.62}}, "Si_O_Si_bridges": 41, "oxygens_on_one_Si": 14, "O_O_bonds": 0}, "structure_from_the_learned_potentials": {"cell_angstrom": [10.5, 10.5, 29.0], "elements": "Si O O O O O O O O O Si O Si O O Si Si Si O O O O Si O O O O O Si O O Si O O O Si Si O O O O O O O O Si O Si O O Si Si Si O Si Si Si Si O O Si O O Si O O O Si O O Si O O O Hf Hf Hf O O Hf Hf O O O O Hf O O O Hf O O Hf O O O Hf O O Hf Hf Hf O Hf O O O O Hf O Hf O O O Hf Hf O O O O Hf O Hf O Hf O O O O Hf O O O O O O O Hf O O O O Hf Hf O B La O O La O La B La La La O O O O O O O O", "tags": "10111111100010110000100100100100111111000100100010111111100011001100011121121111111122221112121212122121122122222111212221212212122211211121122211111111111111111111", "positions_angstrom": [[5.84, 3.645, 11.486], [1.604, 3.578, 8.46], [8.859, 1.642, 9.608], [1.67, 2.98, 10.835], [8.382, 4.15, 10.636], [7.934, 9.649, 9.636], [7.624, 10.125, 12.192], [5.534, 4.531, 10.136], [5.42, 10.1, 10.583], [5.848, 6.997, 8.823], [1.526, 3.075, 6.927], [8.261, 9.441, 5.196], [8.52, 2.55, 10.924], [1.726, 1.472, 6.862], [9.597, 6.206, 11.902], [2.508, 6.861, 10.715], [8.939, 3.014, 5.842], [4.393, 4.19, 6.869], [9.164, 0.213, 7.319], [5.529, 4.785, 5.811], [3.669, 1.426, 9.936], [5.599, 0.946, 6.025], [9.341, 0.075, 5.702], [0.16, 0.271, 13.353], [7.541, 5.536, 7.38], [2.897, 3.779, 6.264], [4.379, 2.893, 11.906], [0.413, 10.182, 5.44], [8.28, 0.438, 8.64], [2.211, 7.563, 12.167], [4.138, 5.215, 8.102], [7.196, 8.347, 5.828], [10.451, 4.986, 9.648], [6.718, 7.882, 11.338], [0.279, 9.654, 10.168], [0.572, 1.729, 12.894], [1.472, 9.099, 9.294], [6.334, 4.731, 12.559], [1.435, 9.415, 7.68], [3.192, 10.084, 5.792], [8.231, 4.339, 5.139], [9.768, 2.306, 11.962], [5.116, 2.912, 7.565], [6.744, 0.899, 8.354], [8.418, 6.626, 9.543], [7.1, 5.345, 5.821], [7.702, 2.66, 6.866], [7.386, 6.855, 8.324], [2.913, 9.52, 9.96], [7.171, 6.848, 5.141], [1.332, 4.241, 9.873], [4.894, 5.829, 9.394], [3.027, 2.194, 11.217], [6.916, 2.389, 11.397], [4.189, 10.41, 9.581], [9.195, 5.551, 10.493], [6.894, 9.454, 10.934], [1.708, 10.411, 6.423], [7.702, 8.119, 7.358], [9.097, 1.572, 5.05], [4.632, 4.111, 17.341], [2.586, 7.86, 14.835], [4.488, 10.1, 8.02], [6.295, 1.896, 7.163], [1.604, 7.469, 9.526], [2.307, 1.336, 12.424], [5.653, 8.899, 5.846], [4.717, 10.113, 6.411], [10.487, 3.394, 6.353], [2.244, 5.278, 10.691], [3.307, 7.648, 13.422], [4.112, 6.793, 10.456], [4.638, 5.951, 23.949], [1.457, 2.388, 20.314], [4.994, 7.86, 19.232], [6.076, 9.454, 22.423], [6.986, 4.363, 19.758], [3.471, 3.768, 18.447], [3.48, 9.416, 19.472], [6.823, 0.548, 19.631], [1.668, 7.662, 19.448], [7.782, 1.056, 17.984], [6.425, 2.434, 20.3], [9.967, 7.546, 18.89], [2.196, 5.953, 23.898], [0.826, 2.454, 22.417], [9.888, 9.453, 23.949], [4.962, 0.704, 22.131], [8.524, 9.763, 19.672], [6.006, 6.679, 12.771], [0.956, 5.903, 20.368], [10.211, 7.704, 22.135], [6.303, 1.705, 16.671], [4.963, 7.702, 22.136], [6.945, 7.718, 18.335], [10.212, 4.204, 22.133], [3.439, 10.012, 17.225], [2.196, 2.454, 23.891], [4.624, 2.898, 16.241], [8.742, 4.202, 23.526], [6.079, 2.453, 22.428], [1.953, 4.261, 19.65], [9.888, 5.953, 23.949], [8.234, 7.828, 19.812], [1.949, 8.55, 17.485], [4.962, 4.202, 22.135], [2.238, 0.701, 21.936], [0.824, 2.938, 13.95], [0.827, 5.954, 22.423], [2.196, 9.457, 23.896], [3.49, 4.201, 23.523], [7.447, 2.456, 23.905], [7.49, 4.199, 21.942], [6.054, 9.273, 20.327], [10.074, 5.463, 17.764], [2.707, 6.67, 16.438], [7.49, 0.709, 21.942], [8.621, 5.188, 19.133], [7.489, 7.703, 21.941], [4.637, 9.452, 23.947], [3.49, 0.702, 23.521], [7.857, 2.555, 15.771], [6.076, 5.952, 22.425], [6.123, 3.915, 17.999], [3.491, 7.702, 23.524], [7.447, 9.457, 23.896], [0.92, 9.598, 20.184], [2.24, 4.205, 21.937], [1.7, 5.207, 15.528], [8.741, 7.703, 23.525], [9.89, 2.452, 23.946], [10.211, 0.703, 22.131], [0.622, 3.789, 18.269], [4.153, 6.278, 13.384], [4.637, 2.451, 23.95], [1.936, 0.801, 17.972], [1.497, 6.136, 17.988], [2.27, 0.502, 19.913], [7.447, 5.954, 23.898], [4.589, 8.299, 17.236], [4.373, 5.585, 16.752], [2.239, 7.703, 21.941], [0.827, 9.453, 22.421], [8.742, 0.703, 23.526], [6.015, 0.197, 15.438], [9.15, 2.757, 16.125], [6.734, 8.444, 16.034], [10.147, 7.784, 14.218], [5.217, 0.578, 18.171], [9.749, 9.071, 12.173], [9.117, 8.97, 16.088], [4.474, 0.484, 13.68], [9.676, 7.857, 15.478], [10.318, 5.346, 14.094], [9.965, 10.31, 17.779], [1.682, 2.773, 16.195], [7.002, 7.1, 14.343], [3.168, 0.476, 15.532], [3.452, 6.688, 19.501], [9.635, 4.074, 16.152], [6.149, 6.089, 20.266], [10.042, 1.747, 16.441], [4.462, 8.788, 13.21], [9.613, 6.639, 16.16]]}, "structure_after_r2SCAN": {"cell_angstrom": [10.5, 10.5, 29.0], "elements": "Si O O O O O O O O O Si O Si O O Si Si Si O O O O Si O O O O O Si O O Si O O O Si Si O O O O O O O O Si O Si O O Si Si Si O Si Si Si Si O O Si O O Si O O O Si O O Si O O O Hf Hf Hf O O Hf Hf O O O O Hf O O O Hf O O Hf O O O Hf O O Hf Hf Hf O Hf O O O O Hf O Hf O O O Hf Hf O O O O Hf O Hf O Hf O O O O Hf O O O O O O O Hf O O O O Hf Hf O B La O O La O La B La La La O O O O O O O O", "tags": "10111111100010110000100100100100111111000100100010111111100011001100011121121111111122221112121212122121122122222111212221212212122211211121122211111111111111111111", "positions_angstrom": [[5.755, 3.616, 11.47], [1.604, 3.578, 8.46], [8.845, 1.67, 9.568], [1.587, 2.993, 10.825], [8.305, 4.165, 10.609], [7.9, 9.659, 9.646], [7.534, 10.105, 12.195], [5.47, 4.568, 10.163], [5.352, 10.116, 10.594], [5.848, 6.997, 8.823], [1.526, 3.075, 6.927], [8.261, 9.441, 5.196], [8.442, 2.559, 10.875], [1.726, 1.472, 6.862], [9.591, 6.187, 11.842], [2.434, 6.879, 10.667], [8.939, 3.014, 5.842], [4.393, 4.19, 6.869], [9.164, 0.213, 7.319], [5.529, 4.785, 5.811], [3.562, 1.401, 9.886], [5.599, 0.946, 6.025], [9.341, 0.075, 5.702], [0.047, 0.239, 13.279], [7.541, 5.536, 7.38], [2.897, 3.779, 6.264], [4.293, 2.848, 11.852], [0.413, 10.182, 5.44], [8.28, 0.438, 8.64], [2.146, 7.601, 12.105], [4.138, 5.215, 8.102], [7.196, 8.347, 5.828], [10.386, 4.946, 9.584], [6.647, 7.865, 11.293], [0.237, 9.718, 10.13], [0.467, 1.691, 12.824], [1.419, 9.112, 9.284], [6.238, 4.658, 12.584], [1.435, 9.415, 7.68], [3.192, 10.084, 5.792], [8.231, 4.339, 5.139], [9.668, 2.311, 11.925], [5.116, 2.912, 7.565], [6.744, 0.899, 8.354], [8.42, 6.649, 9.531], [7.1, 5.345, 5.821], [7.702, 2.66, 6.866], [7.386, 6.855, 8.324], [2.883, 9.471, 9.946], [7.171, 6.848, 5.141], [1.277, 4.247, 9.85], [4.867, 5.852, 9.382], [2.929, 2.172, 11.168], [6.836, 2.379, 11.307], [4.134, 10.396, 9.565], [9.159, 5.535, 10.449], [6.829, 9.446, 10.923], [1.708, 10.411, 6.423], [7.702, 8.119, 7.358], [9.097, 1.572, 5.05], [4.423, 4.069, 17.128], [2.479, 7.863, 14.759], [4.488, 10.1, 8.02], [6.295, 1.896, 7.163], [1.497, 7.477, 9.501], [2.2, 1.296, 12.35], [5.653, 8.899, 5.846], [4.717, 10.113, 6.411], [10.487, 3.394, 6.353], [2.168, 5.296, 10.67], [3.226, 7.61, 13.369], [4.036, 6.821, 10.395], [4.335, 5.91, 23.739], [1.256, 2.354, 20.116], [4.738, 7.792, 19.046], [5.774, 9.413, 22.212], [6.717, 4.32, 19.572], [3.21, 3.727, 18.185], [3.23, 9.337, 19.308], [6.553, 0.499, 19.442], [1.412, 7.647, 19.265], [7.552, 1.06, 17.848], [6.128, 2.392, 20.111], [9.731, 7.538, 18.705], [1.894, 5.912, 23.688], [0.524, 2.412, 22.207], [9.586, 9.412, 23.739], [4.659, 0.663, 21.921], [8.246, 9.693, 19.485], [5.882, 6.628, 12.686], [0.666, 5.862, 20.165], [9.908, 7.662, 21.924], [6.107, 1.702, 16.513], [4.66, 7.661, 21.926], [6.697, 7.67, 18.154], [9.91, 4.163, 21.923], [3.198, 9.961, 17.021], [1.894, 2.412, 23.68], [4.416, 2.87, 16.017], [8.44, 4.16, 23.316], [5.777, 2.412, 22.217], [1.733, 4.255, 19.462], [9.586, 5.911, 23.739], [7.988, 7.758, 19.622], [1.689, 8.521, 17.328], [4.66, 4.161, 21.925], [1.935, 0.66, 21.725], [0.718, 2.891, 13.88], [0.525, 5.913, 22.213], [1.894, 9.416, 23.686], [3.188, 4.16, 23.313], [7.145, 2.415, 23.695], [7.188, 4.157, 21.732], [5.771, 9.226, 20.13], [9.828, 5.443, 17.65], [2.534, 6.633, 16.333], [7.187, 0.667, 21.732], [8.334, 5.23, 19.013], [7.186, 7.662, 21.731], [4.335, 9.411, 23.736], [3.188, 0.66, 23.311], [7.664, 2.519, 15.616], [5.774, 5.911, 22.215], [5.897, 3.826, 17.81], [3.189, 7.66, 23.314], [7.144, 9.415, 23.686], [0.667, 9.597, 19.977], [1.938, 4.163, 21.727], [1.582, 5.17, 15.389], [8.439, 7.661, 23.315], [9.588, 2.41, 23.736], [9.908, 0.661, 21.921], [0.361, 3.769, 18.152], [4.023, 6.214, 13.309], [4.335, 2.409, 23.739], [1.735, 0.755, 17.788], [1.254, 6.096, 17.82], [2.075, 0.462, 19.724], [7.145, 5.913, 23.688], [4.331, 8.24, 17.068], [4.23, 5.573, 16.607], [1.937, 7.661, 21.73], [0.524, 9.412, 22.211], [8.44, 0.661, 23.316], [5.867, 0.183, 15.287], [8.951, 2.729, 15.998], [6.498, 8.411, 15.855], [10.046, 7.751, 14.137], [4.973, 0.526, 17.985], [9.663, 9.024, 12.109], [8.884, 8.913, 15.941], [4.387, 0.45, 13.524], [9.487, 7.809, 15.36], [10.184, 5.303, 14.006], [9.742, 10.249, 17.624], [1.522, 2.736, 16.098], [6.92, 7.032, 14.218], [3.005, 0.431, 15.342], [3.184, 6.622, 19.305], [9.417, 4.051, 16.03], [5.832, 6.018, 20.062], [9.836, 1.728, 16.33], [4.446, 8.695, 13.197], [9.422, 6.597, 16.036]]}, "run_times": ["melt and quench of 2 cells with the learned potential PET-MAD, 64 runs (164 atoms): 2,073 to 5,187 s each on 4 vCPUs (AMD EPYC, Intel Xeon).", "r²SCAN relaxation, 127 runs (164 atoms): 141 to 1,256 s each on 16 vCPUs (AMD EPYC, Intel Xeon).", "HSE06 single point, 4 runs (164 atoms): 614 to 1,033 s each on 16 vCPUs (Intel Xeon)."]}